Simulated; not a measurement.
{"step": "ScCp3* → Sc(cyclo[CCHCHCHCH])Cp2* + H*", "covered_by": "CH3CH(CH2)CH3*, 5 in the cell, or 2.5 a nm²", "abbreviations": {"CH3CH(CH2)CH3": "isobutyl, C4H9", "Cp": "cyclopentadienyl, C5H5"}, "face": "Al₃Sc(111)", "about": "Part of a network of reactions for the thermal atomic layer deposition of Al3Sc on itself. The slab was cut from the crystal at rev-vdW-DF2's lattice (a = 4.094 Å), and is 7.3 Å thick, with its lowest 50% of atoms held and Al and Sc outermost. In rev-vdW-DF2 it had the lowest surface energy of 9 endings of 5 low-index faces that aren't polar, each in its smallest cell, at chemical potentials midway between those of the film's equilibria with its two neighbouring solids. In rev-vdW-DF2's tests of this slab with Cl, CO and an adatom, a finer k-mesh than the energies' moved an energy of adsorption by up to 0.03 eV (2.3%), a wider cell (where the site was the same) by 0.04 eV (2.8%), and more held layers by 0.11 eV (7.6%), where the percentages are of those energies' mean size.", "method": "Plane-wave PAW DFT in our DFT code. rev-vdW-DF2 made the structures and vibrations, from starts that learned potentials proposed, and r²SCAN+rVV10, optB88-vdW and RPBE are single points on those structures. optB88-vdW is close kin to rev-vdW-DF2, so their agreement shows little. RPBE has no dispersion, so it binds large fragments too weakly, to the slab and to each other. A star marks what is adsorbed. Energies are electronic, with no zero-point energy unless they say so. PET-MAD ran with D3 dispersion. The slab is Al84Sc28, with its lowest 56 atoms held, in a cell of 2.03 nm² by 27.5 Å, with a dipole correction. Its k-mesh is 2×2 shifted for structures and 2×2 shifted for energies, which are extrapolated from a Gaussian smearing of 0.2 eV. Each energy had a search for lower electronic states. rev-vdW-DF2's also tested for a magnet, and the other methods have spin only where it found one. In a bond or a structure the slab's atoms are marked (s) and the layer's (l), and z is from the slab's highest atom under the layer alone. Atoms count as bonded within 1.22 times the sum of their covalent radii plus 0.1 Å, and hollows of different stacking aren't told apart. Wavenumbers are with the slab held still, so by the reduced mass the stretch of a bond to one of its atoms is too low, by up to about half where that atom is much the lighter. The layer is held still too, so the stretch of a heavy atom's bond to one of its light atoms can be several times too low. The layer's copies are spectators, and whatever the equation names is added to them. Every structure has that same count, which stay whole on the slab but are arranged anew, and its energy is taken against the layer alone, as its own search arranged it, which needn't be the lowest way. What is added can squeeze the spectators into the rest of a small cell, which can cost more than on a wide face at this coverage. Only a metal atom that is added, bare or in a complex, may bond to spectators, and not if one of its ligands is their like. Any other bond to one counts as another species, and so as another step. Whether such a layer would form, or last at a process's temperature, isn't tested here. Each reactant and product is at its lowest found, in a cell of its own with the whole layer. But ScCp3* was sought by landing the free molecule, so a lower form may lie behind a barrier. A path may pass through such a form, and the values still count from the given one.", "the_layer_alone_in_rev-vdW-DF2": {"copies_by_their_bonds": {"C to 1 Al and 1 Sc; H to 1 Sc": 5}}, "search": "The learned potential PET-MAD began 18 scans and 40 guesses with the bonds half made, tried tops in 96 further arrangements of the spectators, and refined the lowest. DFT tried 2 of its lowest paths, and a lower one may exist. Moves between sites, of the spectators too, are taken to be faster than the step.", "known_errors": ["Against 15 barriers of small molecules on Ru, Rh, Ir and NiAl, derived from measurements (three are those of functionals that match molecular beams, one of them RPBE), the mean absolute error was 0.41 eV (46% of the mean size) in rev-vdW-DF2, 0.50 (55%) in r²SCAN+rVV10, 0.35 (39%) in optB88-vdW and 0.16 (18%) in RPBE. On average rev-vdW-DF2 put the 7 from the gas 0.56 eV (77%) too low, the 5 splittings on the surface 0.29 eV (31%) too low and the 3 recombinations 0.28 eV (22%) too high. In rev-vdW-DF2, 29 differences between them of over 0.2 eV (0.87 on average) were 58% off, and 86% had the right sign. So rev-vdW-DF2 missed our pass mark (0.2 eV and 25%, with differences under 50% off and 85% right in sign). RPBE met it. Trends between faces are barely tested. No measured case had a halogen, a precursor or a large ligand, or was on Mo or a silicide.", "In all 26 whole reactions that were checked against tabulated enthalpies (of metal halides, carbonyls and RuO₄), all four methods put the way from the gaseous precursor to the film too far uphill, by a mean 1.6 to 1.9 eV a molecule (47% to 57% of the mean size). Their spread doesn't show this error, and how it's shared among the steps is unknown.", "That check is of clean faces. Among spectators only two values were checked, water's binding among O on Ru and CO's barrier to burning among O on Rh (with 0.44 of a layer, against the measured 0.5), and the mean absolute error was 0.18 eV (20% of the mean size) in rev-vdW-DF2, 0.33 (37%) in r²SCAN+rVV10, 0.18 (21%) in optB88-vdW and 0.27 (30%) in RPBE. These are too few for a pass.", "A lower arrangement may exist. A fragment that is no step's reactant has seldom had such a start.", "Of 161 random states and tops on covered faces, a search twice as long from another seed found one lower by over 0.1 eV for 29 (18%), by 1.12 eV at most, and only a higher one for 25. It found one for 1 of the 2 that had none.", "In 14 random cases with no spin in the narrower cells, VASP's r²SCAN+rVV10 gave the saddles' heights over their two ends within 0.008 eV of this program's on average (1.0% of their mean size), and 0.04 eV at worst."], "outcome": "The top is a saddle that was converged on DFT's forces, with a negative curvature along its mode. DFT relaxations from its two sides gave the structures before and after it. Those could stop at 0.05 eV/Å, so either may be a shelf and no true minimum.", "top_above_the_reactants_eV": {"covered": {"rev-vdW-DF2": 0.49, "r²SCAN+rVV10": 0.52, "optB88-vdW": 0.45, "RPBE": 1.4, "range": "0.95 eV, 133% of their mean size (0.07 eV without RPBE)"}, "clean": {"r²SCAN+rVV10": 1.09, "optB88-vdW": 1.02, "RPBE": 1.16}}, "top_above_the_free_molecule_eV": {"covered": {"rev-vdW-DF2": -1.05, "r²SCAN+rVV10": -0.98, "optB88-vdW": -1.31, "RPBE": 1.7, "range": "3.01 eV, 239% of their mean size (0.33 eV without RPBE)", "signs": "differ, but only by RPBE's"}, "clean": {"r²SCAN+rVV10": -0.38, "optB88-vdW": -0.49, "RPBE": 0.93}}, "rise_of_the_top_from_the_clean_face_eV": {"optB88-vdW": -0.83, "RPBE": 0.77, "signs": "differ, but only by RPBE's"}, "rates": {"about": "By transition-state theory, at kT/h over the highest in free energy of the top and the two sides, with no tunnelling, diffusion or count of equivalent paths. Where two fragments meet, a constant is per site, and is to be multiplied by both coverages. The adsorbate's atoms vibrate harmonically on a rigid slab, with imaginary modes and those under 50 cm⁻¹ raised to that, which understates the entropy of what is loosely bound. They leave out the layer's own vibrations and the entropy of its arrangements. The products apart have no energy here, so no rise to them is counted.", "°C": [200, 300, 400], "forward": {"rev-vdW-DF2_zero_point_change_to_the_top_eV": -0.19, "rev-vdW-DF2_prefactor_over_the_top_at_300_°C_per_s": "9.0e+11", "log10_rate_constant_per_s": {"rev-vdW-DF2": [8.6, 9.2, 9.7], "r²SCAN+rVV10": [8.3, 9.0, 9.5], "optB88-vdW": [9.1, 9.6, 10.0], "RPBE": [-1.0, 1.3, 2.9], "range": [10.1, 8.3, 7.1], "range_without_RPBE": [0.8, 0.6, 0.5]}}, "from_the_gas": {"about": "Of an ideal gas that is trapped at every collision, and then either leaves or takes this step, on 15 sites a nm². It assumes a free way to where the path begins, which may be a ready hole in the layer, so the real chance may be orders of magnitude lower.", "collisions_per_site_and_s_at_10_Pa": [5200.0, 4700.0, 4400.0], "log10_chance_per_collision_if_the_way_in_is_free": {"rev-vdW-DF2": [0.0, 0.0, 0.0], "r²SCAN+rVV10": [0.0, 0.0, 0.0], "optB88-vdW": [0.0, 0.0, 0.0], "RPBE": [-22.3, -19.3, -17.2], "range": [22.3, 19.3, 17.2], "range_without_RPBE": [0.0, 0.0, 0.0]}}}, "in_rev-vdW-DF2": {"apart": {"ScCp3*": "C to 1 Sc (×5)"}, "along_the_path": {"before": {"eV_against_the_top_on_the_structures_mesh": -0.44, "parting_C28–H29_Å": 1.13, "bonded": "C to 1 Sc (×5)"}, "top": {"eV_against_the_top_on_the_structures_mesh": 0.0, "parting_C28–H29_Å": 1.66, "bonded": "C to 1 Sc (×5); H to 1 Al and 1 Sc"}, "after": {"eV_against_the_top_on_the_structures_mesh": -0.15, "parting_C28–H29_Å": 2.43, "bonded": "C to 1 Sc (×5); H to 1 Al and 1 Sc"}}, "at_the_top": {"bonds_to_the_slab_Å": {"C22–Sc(s)": [2.54], "C24–Sc(s)": [2.54], "C26–Sc(s)": [2.48], "C28–Sc(s)": [2.52], "H29–Al(s)": [1.86], "H29–Sc(s)": [2.27], "C30–Sc(s)": [2.47]}, "own_bonds_Å": {"Sc1–C2": 2.45, "Sc1–C4": 2.47, "C2–C4": 1.42, "Sc1–C6": 2.51, "C4–C6": 1.41, "Sc1–C8": 2.51, "C6–C8": 1.42, "Sc1–C10": 2.48, "C2–C10": 1.42, "C8–C10": 1.42, "Sc1–C12": 2.48, "Sc1–C14": 2.51, "C12–C14": 1.41, "Sc1–C16": 2.5, "C14–C16": 1.42, "Sc1–C18": 2.48, "C16–C18": 1.42, "Sc1–C20": 2.46, "C12–C20": 1.42, "C18–C20": 1.42, "C22–C24": 1.42, "C24–C26": 1.42, "Sc1–C28": 2.33, "C26–C28": 1.44, "Sc1–H29": 2.27, "C22–C30": 1.42, "C28–C30": 1.45}, "bader_charge_e": -1.09, "bader_charges_e": {"Sc1": 1.69, "C2": -0.17, "C4": -0.18, "C6": -0.13, "C8": -0.15, "C10": -0.14, "C12": -0.18, "C14": -0.13, "C16": -0.15, "C18": -0.14, "C20": -0.17, "C22": -0.18, "C24": -0.19, "C26": -0.18, "C28": -0.41, "C30": -0.18}, "work_function_eV": {"the_layer_alone": 3.83, "with_it": 3.7}, "wavenumbers_cm-1": "602i 48 56 62 74 78 87 92 106 119 168 182 214 227 231 252 259 275 300 323 398 402 578 599 606 609 612 617 674 754 755 762 763 769 772 775 778 792 804 819 830 831 833 834 836 848 866 869 871 886 995 1003 1006 1009 1012 1016 1040 1043 1051 1055 1060 1095 1127 1129 1141 1244 1246 1257 1321 1356 1359 1360 1363 1368 1383 1424 1427 1428 1430 3082 3086 3100 3109 3110 3120 3124 3126 3129 3133 3140 3145 3148 3155", "to_the_nearest_spectators_Å": ["H31–H(l) 1.95", "H27–H(l) 2.03", "H5–H(l) 2.24"]}}, "notes": ["In RPBE the reactant lies above the free molecule at this structure, so barriers and rates from that state mean little there."], "doubts": ["The barrier to getting through the layer from the gas has no estimate here, and may be what limits this step."], "run_times": ["a search for a fragment's layers with the learned potential PET-MAD (268 atoms): 8,080 s on 16 vCPUs (Intel Xeon).", "anneals by molecular dynamics, and relaxations with a learned potential, and not DFT (177 atoms): 40 s on one shared H100.", "relaxations with a learned potential, and not DFT (177 atoms): 1 s on one shared H100.", "rev-vdW-DF2 relaxation of a slab in our DFT code, 5 runs (177 atoms): 186 to 305 s each on 16 vCPUs (AMD EPYC, Intel Xeon).", "rev-vdW-DF2 single point on a slab in our DFT code, with a search for lower electronic states, 4 runs (177 to 208 atoms): 93 to 444 s each on 16 vCPUs (AMD EPYC, Intel Xeon).", "a search for a fragment's poses with the learned potential PET-MAD (143 atoms): 1,975 s on 16 vCPUs (AMD EPYC).", "a search for a step's saddles with the learned potential PET-MAD, 2 runs (143 to 208 atoms): 4,024 to 5,297 s each on 16 vCPUs (AMD EPYC, Intel Xeon).", "a search for a fragment's poses among spectators with the learned potential PET-MAD (208 atoms): 1,163 s on 16 vCPUs (AMD EPYC).", "rev-vdW-DF2 search for a saddle and its ends in our DFT code, with the learned potential PET-MAD choosing the steps (208 atoms): 1,105 s on 16 vCPUs (AMD EPYC).", "r²SCAN+rVV10 single point on a slab in our DFT code, with a search for lower electronic states, 2 runs (177 to 208 atoms): 128 to 139 s each on 16 vCPUs (AMD EPYC).", "optB88-vdW single point on a slab in our DFT code, with a search for lower electronic states, 2 runs (177 to 208 atoms): 68 to 78 s each on 16 vCPUs (Intel Xeon).", "RPBE single point on a slab in our DFT code, with a search for lower electronic states, 2 runs (177 to 208 atoms): 39 to 74 s each on 16 vCPUs (AMD EPYC, Intel Xeon).", "rev-vdW-DF2 force constants of an adsorbate by finite differences in our DFT code, 6 runs (208 atoms): 819 to 2,896 s each on 16 vCPUs (AMD EPYC, Intel Xeon)."]}